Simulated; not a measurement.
{"formula": "Sc3VNi12", "space_group": "P4/mmm", "property": "plasma frequency and Fermi velocity", "method": {"name": "r²SCAN", "program": "The DFT code and BoltzTraP2 26.3.1", "known_error": "In our tests on 28 metals, its plasma frequencies missed the measured ones by 13% in the median and were mostly too high, most of all in the magnets Fe and FeSn, at 1.7 and 2.6 times the measured."}, "notes": ["BoltzTraP2 interpolated the bands from 1755 irreducible k-points. The sums over the Fermi surface are at 300 K, without spin–orbit coupling. The plasma frequency is Drude's, unscreened. All electrons are taken to have one mean free path λ, which isn't calculated. Correlations that make electrons heavier are left out.", "These are the figures of the magnetic order that is given, and can change much with that order."], "caution": "The crystal's structure or ground state is in some doubt; see the notes after the results.", "values": {"plasma_frequency_eV": 2.6, "rms_fermi_velocity_1e5_m_per_s": 2.62, "resistivity_times_mean_free_path_1e-16_ohm_m2": 25.7, "lowest_plasma_frequency_eV": 2.07, "highest_plasma_frequency_eV": 2.83, "resistivity_times_mean_free_path_along_best_axis_1e-16_ohm_m2": 21.8, "resistivity_times_mean_free_path_along_worst_axis_1e-16_ohm_m2": 39.4, "spin_polarisation_of_current_percent": 0}, "structure": {"cell": {"a": 3.631, "c": 14.523}, "sites": [["Sc", "1a", 0, 0, 0], ["Sc", "2g", 0, 0, 0.2535], ["V", "1b", 0, 0, 0.5], ["Ni", "1c", 0.5, 0.5, 0], ["Ni", "1d", 0.5, 0.5, 0.5], ["Ni", "2h", 0.5, 0.5, 0.2576], ["Ni", "4i", 0, 0.5, 0.1275], ["Ni", "4i", 0, 0.5, 0.3868]], "relaxed_in": "r²SCAN", "starting_structure": "a calculated one from the Alexandria database"}, "ground_state": {"method": "r²SCAN", "program": "dft", "energy_above_hull_meV_per_atom": 20, "magnetic_order": "ferromagnetic", "kind_of_order_is_decided_in_this_method": false}, "notes_on_the_results": {"notes": ["The plasma frequency is 2.83 eV in the ab plane and 2.07 along c, with a root mean square of 2.60.", "The resistivity times λ is 21.8 × 10⁻¹⁶ Ω m² in the ab plane and 39.4 along c, with a harmonic mean of 25.7.", "The mean plasma frequency is 1.84 eV for the majority spin and 1.83 eV for the minority spin, which add in squares. In these sums the two spins have 0.05 and 0.40 states per eV and atom, with root-mean-square velocities of 5.38 and 1.97 × 10⁵ m/s. With one relaxation time, the current's spin polarisation is 0%.", "The remaining notes are on the crystal's structure and ground state.", "The magnetic order is undecided, since the lowest states are too close to rank with confidence. DFT often gives a metal weak moments that the real one lacks, so this one's may not be real."]}, "run_times": {"this_property": ["r²SCAN single point with band energies, 20 runs (16 atoms, 1,296 k-points, spin-polarised): from 50 s (bands at 56 k-points) to 96 s (bands at 231 k-points) on 16 vCPUs (AMD EPYC), summing to 25 min.", "BoltzTraP2, band interpolation and Boltzmann transport, 5 runs (16 atoms): from 7 s (25 bands, 56 irreducible k-points) to 29 s (25 bands, 1,755 irreducible k-points) on 4 vCPUs (AMD EPYC), summing to 61 s.", "Together these used 6.7 vCPU-hours."]}}